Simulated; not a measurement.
{"formula": "Ca3MgGa2", "space_group": "P4/mmm", "property": "relaxed structure and formation energy", "method": {"name": "r²SCAN", "program": "dft", "known_error": "On alloys and other crystals with few anions or none in our tests, it missed measured formation enthalpies by 0.05 eV per atom and volumes by 1.5% on average. Its competing phases and elements may have used any of our builds. Put on one zero, their energies agreed within 0.13 meV per atom in nine of ten, but about one magnetic run in fifty ended in another state."}, "notes": ["A learned potential took the relaxation's first steps, and DFT finished it. No distortion of lower symmetry was looked for, except any that an order of spins or orbitals brings, so the crystal may be unstable against one.", "The hull is built from a list of measured and predicted phases of these elements, in the same method. Most of those were relaxed by a learned potential and then loosely by DFT, which in a few left the potential's cell as it was.", "The states at the Fermi level are averaged over about 0.1 eV.", "A label such as Ca1 counts that element's sites, in the structure's order.", "The formation energy is relative to fcc Ca, hcp Mg and α-Ga.", "Our list of phases has no other structure of this formula, so none was compared."], "values": {"formation_energy_eV_per_atom": -0.354, "energy_above_hull_meV_per_atom": 53, "cohesive_energy_eV_per_atom": 2.63, "band_gap_eV": 0.0, "states_at_fermi_level_per_eV_per_atom": 0.53, "unenhanced_sommerfeld_coefficient_mJ_per_K2_per_mol_of_atoms": 1.26, "density_g_per_cm3": 2.97, "volume_Å3_per_atom": 26.44, "magnetic_order": "none", "dimensions_of_bonding": 3, "is_polar": false, "nearest_neighbours_Å": {"Ca–Ga": 3.12, "Ca–Mg": 3.46}, "neighbours": {"Ca1": "8 Ga at 3.20 Å and 6 Ca (2 at 3.60 and 4 at 3.67 Å)", "Ca2": "4 Ga at 3.12 Å, 4 Mg at 3.46 Å and 5 Ca (1 at 3.60 and 4 at 3.67 Å)", "Mg": "8 Ca at 3.46 Å and 4 Mg at 3.67 Å", "Ga": "8 Ca (4 at 3.12 and 4 at 3.20 Å)"}, "shortest_distances_of_other_pairs_Å": {"Ga–Ga": 3.67}, "lowest_mixture_of_other_formulas": [{"formula": "Ca8Ga7", "space_group": "P2_13", "share_of_atoms": 0.66, "formation_energy_eV_per_atom": -0.519, "structure_is_by_analogy": true}, {"formula": "CaMg2", "space_group": "P6_3/mmc", "share_of_atoms": 0.25, "formation_energy_eV_per_atom": -0.131, "structure_is_from": "the Materials Project"}, {"formula": "Ca28Ga11", "space_group": "Imm2", "share_of_atoms": 0.09, "formation_energy_eV_per_atom": -0.362, "structure_is_from": "the Materials Project"}], "energy_above_that_mixture_meV_per_atom": 53}, "structure": {"cell": {"a": 3.672, "c": 11.763}, "sites": [["Ca", "1a", 0, 0, 0], ["Ca", "2g", 0, 0, 0.3057], ["Mg", "1d", 0.5, 0.5, 0.5], ["Ga", "2h", 0.5, 0.5, 0.1584]], "relaxed_in": "r²SCAN", "before_relaxation": {"source": "a calculated one from the Alexandria database", "space_group": "P4/mmm", "cell": {"a": 3.728, "c": 11.526}, "sites": [["Ca", "1a", 0, 0, 0], ["Ca", "2g", 0, 0, 0.3091], ["Mg", "1d", 0.5, 0.5, 0.5], ["Ga", "2h", 0.5, 0.5, 0.1573]]}}, "notes_on_the_results": {"notes": ["The relaxed crystal is itself among the listed phases, one from Alexandria.", "No moments survive from a start with parallel spins."]}, "run_times": {"relaxation_and_ground_state": ["The learned potential PET-MAD, first guess at the structure, which DFT may not use (6 atoms): 15 s on 4 vCPUs (Intel Xeon).", "r²SCAN single point, 4 runs (6 atoms): from 7 s (196 k-points, light settings) to 14 s (64 k-points, spin-polarised) on 4 vCPUs (AMD EPYC), summing to 43 s.", "r²SCAN relaxation (6 atoms, 256 k-points, 5 steps): 19 s on 4 vCPUs (AMD EPYC).", "r²SCAN single point with band energies (6 atoms, 288 k-points, bands at 149 k-points): 27 s on 4 vCPUs (AMD EPYC).", "Together these used 6.9 vCPU-minutes."]}}